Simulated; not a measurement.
{"formula": "Y2CuAl", "space_group": "P4/mmm", "property": "orbital make-up of the electronic states", "method": {"name": "r²SCAN, with Löwdin's projections of the states", "program": "our DFT code", "known_error": "In our tests on 61 crystals, our DFT code and VASP agreed within 0.05 eV on a centre and 1 point on a share nine times in ten, but another choice of orbitals often changes a share by 10 to 60% of itself, and typically moves a centre by 0.1 eV, or by 0.3 for an early metal's d and 0.7 for a metal's p."}, "notes": ["Our DFT code projects the states on free atoms' orbitals, made orthogonal by Löwdin's method, and our own script averages over energy, so counts and shares are approximate.", "A shell's centre is the mean energy of the middle 80% of its filled states, over all its element's atoms, and its marks are the means around their 10% and 90% points. Its count includes its share of the bonds, so a formally empty shell has one too.", "Energies are from the Fermi level, and states are counted down to −12 eV, or −17 for Y 4d and Al 3p. A shell may have gaps between its marks, so its centre is a mean and needn't be a level. Weight in a distant band can pull a mark far out, and the centre too.", "Densities of states are of both spins, and are converged to about 5%, except beside narrow peaks and in dips. Those at the Fermi level are averaged over about 0.1 eV, so beside a steep edge they take in its tail.", "The rest of the states lies in shells that aren't named, such as most elements' outer s, or in no orbital, as between the atoms. Most metals' empty p shells aren't projected on, so their neighbours' counts and shares take in part of that weight.", "The d shell of Y is wide enough to take in part of the neighbours' states, so its weight in the filled states and at the Fermi level can be too high."], "caution": "The crystal's structure or ground state is in some doubt; see the notes after the results.", "structure": {"cell": {"a": 3.48, "c": 7.348}, "sites": [["Y", "2g", 0, 0, 0.2349], ["Cu", "1c", 0.5, 0.5, 0], ["Al", "1d", 0.5, 0.5, 0.5]], "relaxed_in": "r²SCAN", "starting_structure": "a calculated one from the Alexandria database"}, "values": {"filled_shells": {"Y 4d": {"electrons_per_atom": 2.2, "centre_eV": -1.96, "lower_mark_eV": -4.4, "upper_mark_eV": -0.3}, "Cu 3d": {"electrons_per_atom": 9.7, "centre_eV": -3.15, "lower_mark_eV": -3.5, "upper_mark_eV": -2.7}, "Al 3p": {"electrons_per_atom": 2.3, "centre_eV": -1.92, "lower_mark_eV": -4.7, "upper_mark_eV": -0.5}}, "states_at_the_fermi_level_per_eV_per_atom": 0.65, "mean_states_per_eV_per_atom_in_ranges_from_the_fermi_level": {"−1.5 to 0 eV": 0.64, "−0.3 to 0 eV": 0.61, "0 to 0.3 eV": 0.63, "0 to 1.5 eV": 0.69}, "shares_at_the_fermi_level_percent": {"Y 4d": 69, "Al 3p": 14, "Cu 3d": 5, "the rest": 12}, "states_at_the_fermi_level_per_eV_per_atom_of_its_element": {"Y 4d": 0.91, "Cu 3d": 0.13, "Al 3p": 0.36}}, "ground_state": {"method": "r²SCAN", "program": "our DFT code", "energy_above_hull_meV_per_atom": 35, "magnetic_order": "none"}, "notes_on_the_results": {"notes": ["Within 1.5 eV of the Fermi level the density of states, per eV and atom and averaged over about 0.1 eV, is highest (1.10) at +1.35 eV. Within 1.5 eV of the Fermi level it is lowest (0.39) at +0.90 eV.", "The remaining notes are on the crystal's structure and ground state.", "Learned potentials relaxed some other structures of this formula and put them higher, and DFT didn't calculate them, so one may still be lower."]}, "run_times": {"this_property": ["Our DFT code, r²SCAN single point with density of states (4 atoms, 500 k-points, 3,249-point k-mesh for the density of states): 17 s on 4 vCPUs (AMD EPYC)."]}}